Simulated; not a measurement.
{"formula": "Zr2Ni", "space_group": "I4/mcm", "property": "relaxed structure and ground state", "method": {"name": "LAK", "program": "VASP 6.6.1", "in_general": "The crystal is relaxed with density functional theory in VASP, a plane-wave PAW code, using LAK, a meta-GGA functional, with spin. DFT starts from a learned potential's guess (PET-MAD or PET-OMat) where that lies near the starting structure, and from the starting structure too where the guess goes far. A few collinear magnetic orders are tried wherever a moment survives, and the relaxation keeps the starting symmetry unless such an order lowers it. All this is at 0 K, for perfectly ordered crystals, without zero-point energy, spin–orbit coupling, a Hubbard U or long-range dispersion forces. VASP gives the energies, forces and stresses, and our own optimiser moves the atoms and the cell, with the stress corrected for the finite cutoff."}, "values": {"volume_Å3_per_atom": 19.41, "density_g_per_cm3": 6.87, "formation_energy_eV_per_atom": -0.236, "band_gap_eV": 0.0, "magnetic_order": "none"}, "structure": {"cell": {"a": 6.571, "c": 5.395}, "sites": [["Zr", "8h", 0.1656, 0.6656, 0], ["Ni", "4a", 0, 0, 0.25]], "relaxed_in": "LAK", "starting_structure": "a measured one from the Crystallography Open Database", "before_relaxation": {"space_group": "I4/mcm", "cell": {"a": 6.487, "c": 5.266}, "sites": [["Zr", "8h", 0.1641, 0.6641, 0], ["Ni", "4a", 0, 0, 0.25]]}}, "measured": ["Measured at an unlisted temperature: a = 6.487 Å and c = 5.266 Å (Zeitschrift für Physikalische Chemie (Frankfurt Am Main) 163, 219, 1989; COD 1539772). The relaxed volume is 5.1% larger. In the measured cell, the relaxed fractional coordinates put every atom within 0.02 Å of its measured place."], "notes_on_the_results": {"notes": ["Relaxed Zr₂Ni: space group I4/mcm, 6 atoms in the primitive cell, 19.41 Å³ per atom, 6.87 g/cm³", "Neighbours: Zr has 4 Ni at 2.80 Å and 11 Zr (1 at 3.08, 2 at 3.12 and 8 at 3.47 Å). Ni has 2 Ni at 2.70 Å and 8 Zr at 2.80 Å.", "Formation energy: −0.236 eV per atom, from hcp Zr (space group P6_3/mmc) and ferromagnetic fcc Ni (space group Fm-3m).", "Magnetism: no moments. No lower state came from starting with parallel or opposed spins. The first, coarse run had moments, which died in the relaxation.", "Band gap (LAK): none, so it is a metal. The density of states at the Fermi level, averaged over about 0.1 eV, is 0.85 per eV per atom."]}, "run_times": {"this_calculation": ["VASP, LAK single point, 9 runs: from 2.3 min (6 atoms, 192 k-points, light settings) to 26 min (12 atoms, 96 k-points, spin-polarised, light settings) on 4 vCPUs (AMD EPYC), summing to 87 min.", "The learned potential PET-OMat, finite-difference Hessian to precondition DFT's relaxation, 3 runs (6 atoms): 8 to 11 s each on 4 vCPUs, summing to 29 s.", "VASP, LAK relaxation, 3 runs (6 atoms): from 4.2 min (360 k-points, 3 steps) to 11 min (192 k-points, spin-polarised, 4 steps) on 16 vCPUs, summing to 25 min.", "VASP, LAK single point with band energies (6 atoms, 360 k-points, bands at 106 k-points): 4.1 min on 16 vCPUs (AMD EPYC).", "Together these used 14 vCPU-hours."]}}